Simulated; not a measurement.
{"formula": "LaFe2P2", "space_group": "I4/mmm", "property": "magnetocrystalline anisotropy and orbital moments", "method": {"name": "r²SCAN with spin–orbit coupling, in the projected form, by second variation, summed by tetrahedra", "program": "dft", "known_error": "On 20 ferromagnetic metals in our tests, given their measured structures and orders, it had the measured easy direction for 16 and the anisotropy constant within a factor of two for 10, but another order can reverse its sign. r²SCAN has no unique form for spins that can tilt. On 60 random magnets with small cells, in the DFT code but with smearing, older PAW data and coarser k-meshes, the spin–orbit part in its multicollinear form, which we trust less, differed from the projected form's by a median of 21%, and had the other sign for 6. In the projected form, second variation came within 10% of self-consistent runs for 56 of the 58 of those that had both."}, "notes": ["In the calculated order, spins are opposed in half of the Fe–Fe pairs at 2.69 Å and in all at 3.81 Å. The real crystal's pattern can be another.", "The anisotropy is for 0 K, and includes the dipolar energy. We haven't tested the orbital moments against measurements.", "The remaining notes are on the crystal's structure and ground state.", "r²SCAN puts the magnetic metals Cr, Fe and Co too low in energy beside many of their compounds, so one that has been made can seem unstable, most of all where that element is among its competing phases.", "In square sheets of Fe in tetrahedra, r²SCAN gives moments that are too large, and often a gap. Real crystals with such sheets are mostly metals, with smaller moments or, as in FeSe and LiFeAs, no magnetic order.", "r²SCAN can give a metal moments that are too large, or that the real one lacks, and can choose the wrong order."], "caution": "Some of these results are doubtful; see the notes after them.", "values": {"anisotropy_constant_MJ_per_m3": 0.095, "anisotropy_energy_meV_per_magnetic_atom": 0.025, "easy_axis": "[1 −1 0]", "hard_axis": "[110]", "direction_is_clear_of_the_k_point_error": true, "orbital_moments_μB": {"spins along [1 −1 0]": {"Fe": 0.066}, "spins along c": {"Fe": 0.057}}}, "structure": {"cell": {"a": 3.807, "c": 11.661}, "sites": [["La", "2a", 0, 0, 0], ["Fe", "4d", 0, 0.5, 0.25], ["P", "4e", 0, 0, 0.3578]], "relaxed_in": "r²SCAN", "starting_structure": "a calculated one from the Materials Project"}, "ground_state": {"method": "r²SCAN", "program": "dft", "energy_above_hull_meV_per_atom": 7, "magnetic_order": "antiferromagnetic"}, "notes_on_the_results": {"notes": ["Spin–orbit coupling is added to the collinear state by second variation. In r²SCAN the spin moments within atomic spheres are Fe ±2.36 μB.", "The easiest direction is [1 −1 0]. Spins along c cost 0.0251 meV per magnetic atom more, and along [110], the hardest, 0.0358. The barrier between the first two is K = 0.095 MJ/m³, to within about 0.037 from the k-points and how they are summed. The order has less symmetry than the crystal, and this is for the domain whose spins are reversed by the shortest step along [1 −1 1] and kept by that along [111].", "In meV per magnetic atom, the energy along c less that along [1 −1 0] is made of +0.0123 from spin–orbit coupling in second variation with smearing, −0.0195 from removing the smearing and +0.0323 from the dipolar fields between the atoms (without a sample's shape). Half the change in each element's spin–orbit energy is La −0.0409, Fe +0.0351, P +0.0142. That splits what two elements cause together equally between them, and would add up to the first part if second order were exact. The shares leave out what removing the smearing adds, so they are at best a rough guide to which element causes the anisotropy.", "Orbital moments are means over a site's atoms, projected on orthogonalised (Löwdin) atomic orbitals, in second variation, and positive where parallel to the atom's spin.", "The elements' parts nearly cancel, so second variation may be far off a self-consistent result.", "The dipolar part is summed over the spin density of the run without spin–orbit coupling. It leaves out each atom's field on itself, taking an atom to be all the points that lie nearest to it. With touching spheres as the atoms, it would be +0.0296 meV per magnetic atom, in place of +0.0323.", "In its projected form, r²SCAN sees the spin density only along the direction that is being tested, so a tilt of the spins away from that direction has no exchange field.", "The finest k-mesh has 2,048 points. The directions' energies are summed on it by tetrahedra, which have no smearing but converge more slowly with the k-mesh. The density, the spin and orbital moments and the elements' shares have a Gaussian smearing of 0.1 eV. The PAW data and the cutoff, of 561 eV, are the defaults of the DFT code.", "The remaining notes are on the crystal's structure and ground state.", "In its magnetic order, a distortion strains the crystal by up to 1.5%, which is averaged out in the structure that is given."]}, "run_times": {"this_property": ["r²SCAN single point (10 atoms, 256 k-points, spin-polarised): 46 s on 4 vCPUs (Intel Xeon).", "NumPy and SciPy, dipolar sum over the spin density: 7 s on 4 vCPUs (Intel Xeon).", "r²SCAN single point with force-theorem magnetic anisotropy, continued from the converged state, 2 runs (10 atoms, 256 k-points, spin-polarised): 2.5 min and 10 min (2,048-point k-mesh for the non-self-consistent bands) on 4 vCPUs (Intel Xeon).", "Together these used 55 vCPU-minutes."]}}